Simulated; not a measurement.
{"formula": "Sc5TiN6", "space_group": "C2/m", "property": "optical response and colour of a metal", "method": {"name": "r²SCAN", "program": "dft", "known_error": "In our tests on 21 metals, its reflectance near 633 nm missed the measured one by 4 percentage points in the median, but by 19 to 28 in copper, TiN and AuAl₂, and in an earlier test by 38 in VN."}, "notes": ["The spectrum is that of independent particles, without local fields or spin–orbit coupling. The free electrons' damping isn't calculated, but taken as 0.1 eV. The transitions between bands are smeared by 0.1 eV, and their lifetimes, which would smooth peaks and dips, are left out.", "A reflectance is a flat surface's at normal incidence, and the colour is that of its mirror reflection in daylight. They and ε are means over polarisations. The film is free-standing and has that mean ε, and the sunlight is AM1.5G. The sphere is far smaller than the wavelength, and a value for a range is a mean over photon energy.", "The lowest plasmon is taken as the first energy at which ε₁ rises through zero with an ε₂ under 2, or under 5 if that zero is sharp. The strongest peak of energy loss can lie far higher."], "structure": {"cell": {"a": 5.443, "b": 9.426, "c": 5.442, "beta": 109.5}, "sites": [["Sc", "2a", 0, 0, 0], ["Sc", "4g", 0, 0.3338, 0], ["Sc", "4h", 0, 0.1666, 0.5], ["Ti", "2d", 0, 0.5, 0.5], ["N", "4i", 0.2579, 0, 0.7439], ["N", "8j", 0.2431, 0.3382, 0.7441]], "relaxed_in": "r²SCAN", "starting_structure": "a calculated one from the Alexandria database"}, "values": {"unscreened_plasma_energy_of_free_electrons_eV": 3.97, "least_unscreened_plasma_energy_over_polarisations_eV": 3.82, "polarisation_of_plasmon_and_onset": "none, as they are those of the mean ε", "lowest_plasmon_eV": 1.4, "interband_onset_eV": null, "width_of_clear_window_above_plasmon_eV": 0.78, "reflectance_percent": {"450 nm": 29, "550 nm": 27, "633 nm": 18, "650 nm": 17}, "permittivity_at_633_nm": {"ε1": 6.1, "ε2": 0.6}, "interband_ε2": {"0.5 eV": 4.8, "0.75 eV": 1.3, "1 eV": 0.59, "1.25 eV": 0.31, "1.5 eV": 0.15, "2 eV": 0.45, "3 eV": 6.4, "5 eV": 7.4}, "colour_CIELAB": {"L*": 57, "a*": -9, "b*": -6, "C*": 11}, "sunlight_absorbed_by_an_opaque_piece_percent": 61, "daylight_through_a_10_nm_film_percent": 70, "width_of_hyperbolic_range_eV": 0.0, "absorption_of_a_small_sphere_in_water_um2_per_um3": {"400 to 700 nm": 6.2, "700 to 1350 nm": 20}, "mean_interband_ε2_from_800_to_2500_nm": 0.99}, "ground_state": {"method": "r²SCAN", "program": "dft", "energy_above_hull_meV_per_atom": 0, "magnetic_order": "none"}, "notes_on_the_results": {"notes": ["The free electrons' plasma energy is 3.97 eV (4.2 at 41° from a, 3.9 at 21° from c and 3.8 along b). With the transitions between bands, the lowest plasmon lies at 1.40 eV, where the mean ε₁ rises through zero and ε₂, with the free electrons' part, is 0.76.", "The mean ε₂ of the transitions between bands is already over 1 at 0.3 eV, the lowest energy that is looked at, so no onset is given. But it falls under 1 higher up. Counting only energies below 5 eV, it stays there longest from 0.83 eV, and that stretch ends at 2.18 eV. It stays under 1 from the plasmon up to 2.18 eV, which is a clear window of 0.78 eV.", "Between 0.5 and 5 eV, a small sphere of it in water absorbs with its most prominent peak at 1.21 eV, where its cross-section for each volume is 101 μm² per μm³ and ε is −3.6 + 1.1i for the polarisation that absorbs most. The sphere's plasmon needs ε₁ near −3.5 and a small ε₂."]}, "run_times": {"this_property": ["r²SCAN single point with independent-particle optics (12 atoms, 8×8×8 k-mesh, 74 empty bands): 11 min on 16 vCPUs (AMD EPYC)."]}}